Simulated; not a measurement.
{"formula": "Au7ZnAl2", "space_group": "I4/mmm", "property": "plasma frequency and Fermi velocity", "method": {"name": "r²SCAN", "program": "The DFT code and BoltzTraP2 26.3.1", "known_error": "In our tests on 28 metals, its plasma frequencies missed the measured ones by 13% in the median and were mostly too high, most of all in the magnets Fe and FeSn, at 1.7 and 2.6 times the measured."}, "notes": ["BoltzTraP2 interpolated the bands from 1826 irreducible k-points. The sums over the Fermi surface are at 300 K, without spin–orbit coupling. The plasma frequency is Drude's, unscreened. All electrons are taken to have one mean free path λ, which isn't calculated. Correlations that make electrons heavier are left out."], "values": {"plasma_frequency_eV": 7.29, "rms_fermi_velocity_1e5_m_per_s": 11.2, "resistivity_times_mean_free_path_1e-16_ohm_m2": 10.6, "lowest_plasma_frequency_eV": 6.71, "highest_plasma_frequency_eV": 7.57, "resistivity_times_mean_free_path_along_best_axis_1e-16_ohm_m2": 9.95, "resistivity_times_mean_free_path_along_worst_axis_1e-16_ohm_m2": 12.4}, "structure": {"cell": {"a": 4.289, "c": 19.25}, "sites": [["Au", "2a", 0, 0, 0], ["Au", "4d", 0, 0.5, 0.25], ["Au", "8g", 0, 0.5, 0.0969], ["Zn", "2b", 0, 0, 0.5], ["Al", "4e", 0, 0, 0.1725]], "relaxed_in": "r²SCAN", "starting_structure": "a calculated one from the Alexandria database"}, "ground_state": {"method": "r²SCAN", "program": "dft", "energy_above_hull_meV_per_atom": 21, "magnetic_order": "none"}, "notes_on_the_results": {"notes": ["The plasma frequency is 7.57 eV in the ab plane and 6.71 along c, with a root mean square of 7.29. On their own k-mesh, these sums have 0.29 states per eV and atom at the Fermi level.", "The resistivity times λ is 9.95 × 10⁻¹⁶ Ω m² in the ab plane and 12.4 along c, with a harmonic mean of 10.6."]}, "run_times": {"this_property": ["r²SCAN single point with band energies (10 atoms, 243 k-points, bands at 60 k-points): 19 s on 4 vCPUs (AMD EPYC).", "r²SCAN single point with band energies, 9 runs (10 atoms, 243 k-points): from 7 s (bands at 264 k-points) to 25 s (bands at 913 k-points) on 16 vCPUs (AMD EPYC), summing to 2.6 min.", "BoltzTraP2, band interpolation and Boltzmann transport, 5 runs (10 atoms, 8 bands): from 12 s (108 irreducible k-points) to 34 s (1,826 irreducible k-points) on 4 vCPUs (AMD EPYC), summing to 94 s.", "Together these used 49 vCPU-minutes."]}}